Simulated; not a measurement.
{"series": "Ru(C2H4)*, on the clean faces of conductors", "what_changes": "the face", "about": "These values are gathered from the members' own records, and the series may have further members that aren't given here. A pair of members is compared in the methods that have both. The methods disagree on it if two put it in opposite orders, each by more than any stated margin, and it's otherwise too close to tell if one is within that margin. Signs are counted likewise. A percentage is null where the mean size is within the margin. Agreement between methods doesn't show that they're right.", "quantities": [{"quantity": "the energy of Ru(solid) + 2 CH4(g) → Ru(C2H4)* + 2 H2(g), in eV", "methods_and_checks": ["Plane-wave PAW DFT. rev-vdW-DF2 made the structures and vibrations, from starts that learned potentials proposed, and r²SCAN+rVV10, optB88-vdW and RPBE are single points on those structures. optB88-vdW is close kin to rev-vdW-DF2, so their agreement shows little, and RPBE has no dispersion, so it binds large fragments too weakly. A star marks what is adsorbed. Each fragment is alone in its cell on a clean face, where a film that grows is crowded and rough. Energies are electronic, with no zero-point energy unless they say so. Against 9 binding energies of H, O and small molecules on Ru, Rh and Ir, derived from measurements, the mean absolute error was 0.33 eV (29% of the mean size) in rev-vdW-DF2, 0.49 (43%) in r²SCAN+rVV10, 0.33 (29%) in optB88-vdW and 0.29 (25%) in RPBE. In rev-vdW-DF2, all of them were too strong. RPBE's error is mostly that of NH₃ and two alkanes, which it binds too weakly or not at all. In rev-vdW-DF2, 7 differences between them of over 0.2 eV (0.61 on average) were 25% off, and 100% had the right sign. So rev-vdW-DF2 missed our pass mark (0.2 eV and 25%, with differences under 50% off and 85% right in sign). Trends between faces are barely tested. No measured case had a halogen, a precursor or a large ligand, or was on Mo or a compound. In all 26 whole reactions that were checked against tabulated enthalpies (of metal halides, carbonyls and RuO₄), all four methods put the way from the gaseous precursor to the film too far uphill, by a mean 1.6 to 1.9 eV a molecule (47% to 57% of the mean size). Their spread doesn't show this error, and how it's shared among the steps is unknown."], "members": [{"member": "Ru(0001)", "rev-vdW-DF2": 2.27, "r²SCAN+rVV10": 2.27, "optB88-vdW": 2.32, "RPBE": 3.11}, {"member": "Ru(10-11)", "rev-vdW-DF2": 1.63, "r²SCAN+rVV10": 1.68, "optB88-vdW": 1.56, "RPBE": 2.1}, {"member": "Ru(10-15)", "rev-vdW-DF2": 1.06, "r²SCAN+rVV10": 1.01, "optB88-vdW": 1.1, "RPBE": 1.75}], "agreement": {"margin": 0.05, "all methods but RPBE": {"on_each_member's_sign": {"agree": 3, "disagree": 0}, "on_each_pair's_order": {"agree": 3, "disagree": 0}}, "all methods": {"on_each_member's_sign": {"agree": 3, "disagree": 0}, "on_each_pair's_order": {"agree": 3, "disagree": 0}}, "r²SCAN+rVV10 against rev-vdW-DF2": {"on_each_member's_sign": {"agree": 3, "disagree": 0}, "on_each_pair's_order": {"agree": 3, "disagree": 0}, "mean_difference": 0.0, "mean_absolute_difference_as_percent_of_the_mean_size": 2.0, "mean_absolute_difference_in_changes_between_members_as_percent_of_their_mean_size": 8.3}, "optB88-vdW against rev-vdW-DF2": {"on_each_member's_sign": {"agree": 3, "disagree": 0}, "on_each_pair's_order": {"agree": 3, "disagree": 0}, "mean_difference": 0.00667, "mean_absolute_difference_as_percent_of_the_mean_size": 3.2, "mean_absolute_difference_in_changes_between_members_as_percent_of_their_mean_size": 9.9}, "RPBE against rev-vdW-DF2": {"on_each_member's_sign": {"agree": 3, "disagree": 0}, "on_each_pair's_order": {"agree": 3, "disagree": 0}, "mean_difference": 0.667, "mean_absolute_difference_as_percent_of_the_mean_size": 40.3, "mean_absolute_difference_in_changes_between_members_as_percent_of_their_mean_size": 30.6}}}]}